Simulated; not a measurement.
{"formula": "KAuUSe3", "space_group": "Cmcm", "property": "magnetic ground state among collinear orders", "method": {"name": "r²SCAN+rVV10", "program": "dft", "known_error": "On compounds of Ce, Yb and the actinides in our tests, it told rightly whether a magnet has a net moment or is an antiferromagnet in 29 of 41, and gave moments to 30 of 43 that have no magnetic order. Its competing phases and elements may have used any of our builds. Put on one zero, their energies agreed within 0.13 meV per atom in nine of ten, but about one magnetic run in fifty ended in another state."}, "notes": ["The moments are spins alone, and a site's is that within a sphere whose radius is about 0.4 of its atom's shortest bond.", "A label such as Se1 counts that element's sites, in the structure's order.", "The values with spin–orbit coupling rest on a further run, with no atom moved and the spins started along c. All the others leave it out. A small change in an actinide's spin doesn't show that the coupling matters little.", "A partly filled 5f shell has several states in r²SCAN, and a calculation can end in one that is up to 0.1 eV per atom above the lowest, with another gap and another ranking of the magnetic orders.", "The moments on uranium are the spins alone, without the orbital moment, which opposes the spin and is usually as large or larger. The real moments on uranium, and their order, may be quite different, or they may vanish.", "r²SCAN puts the filled 5f levels of uranium too high and the empty ones too low, so the real gap may be much wider than r²SCAN's.", "The ground state's two gaps alone don't show whether spin–orbit coupling has inverted the bands.", "With spin–orbit coupling a gap in r²SCAN+rVV10 is usually too narrow, unless the bands are inverted, so it needn't be nearer the real one than the gap without."], "caution": "Some of these results are doubtful; see the notes after them.", "structure": {"cell": {"a": 4.154, "b": 14.439, "c": 10.716}, "sites": [["K", "4c", 0, 0.2493, 0.25], ["Au", "4c", 0, 0.543, 0.25], ["U", "4a", 0, 0, 0], ["Se", "4c", 0, 0.9276, 0.25], ["Se", "8f", 0, 0.3657, 0.546]], "relaxed_in": "r²SCAN+rVV10", "starting_structure": "a calculated one from the Open Quantum Materials Database"}, "values": {"magnetic_order": "ferromagnetic", "kind_of_order_is_decided_in_this_method": false, "net_moment_μB_per_formula_unit": 2.0, "magnetisation_T": 0.15, "site_moments_μB": {"Au": -0.04, "U": 2.04, "Se1": -0.05, "Se2": -0.05}, "with_spin_orbit": {"sizes_of_spin_moments_μB": {"U": 1.89}, "net_spin_moment_μB_per_formula_unit": 1.91}, "without_it_on_the_same_k_points": {"sizes_of_spin_moments_μB": {"U": 2.04}, "net_spin_moment_μB_per_formula_unit": 2.0}, "list_of_orders": [{"order": "spins opposed in none of the U–U pairs at 4.13 Å, none at 5.35 Å and all at 7.55 Å", "energy_meV_per_magnetic_atom": -0.1}, {"order": "parallel spins", "energy_meV_per_magnetic_atom": 0}, {"order": "spins opposed in all of the U–U pairs at 4.13 Å, none at 5.35 Å and half at 7.55 Å", "energy_meV_per_magnetic_atom": 0.0}, {"order": "spins opposed in all of the U–U pairs at 4.13 Å, half at 5.35 Å and half at 7.55 Å", "energy_meV_per_magnetic_atom": 4.4}]}, "ground_state": {"method": "r²SCAN+rVV10", "program": "dft", "energy_above_hull_meV_per_atom": 0}, "notes_on_the_results": {"notes": ["By their coarse meshes of k-points, the list's energies can be several meV off.", "The magnetic order is undecided, since the lowest states are too close to rank with confidence. One of them has opposed spins and no net moment, and the values are for another.", "No state is clearly lower than this one, of those found from ten collinear starts. The list's distances and energies, per U, are from rougher runs with fewer k-points, on the structure relaxed from parallel spins. With the two compared states relaxed and with the full k-points, the best other state lies 0.1 meV per U lower. That is so slight that parallel spins are shown by convention. In the rougher runs, an opposed order at 0.0 meV per U has a gap in r²SCAN+rVV10 that is 0.21 eV wider than parallel spins'. The list leaves out further states, from +8.7 up."]}}